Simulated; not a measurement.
{"formula": "WO(P2O7)", "space_group": "C2/m", "property": "point defect", "of": {"defect": "interstitial O"}, "method": {"name": "HSE06 supercell at one k-point, with the atoms held where r²SCAN+rVV10 left them after a search in PBEsol, and corrected for its size", "program": "VASP 6.6.1, with our DFT code for the band gap and the permittivities, and pydefect 0.10.1 for the correction"}, "notes": ["Charges from +2 to −2 were calculated, in a supercell of 88 atoms whose images lie 9.5 Å apart. There, at one mean-value k-point, away from Γ, VASP relaxed 18 defect structures with PBEsol, and then, with r²SCAN+rVV10, the best at each charge that the defect held. A relaxation stops, often at its first step in the second functional, once it is predicted to gain under 4 meV more in the first or 8 meV in the second, and that gain is counted. One that runs out of steps may have up to 50 meV left. The size correction (after Kumagai and Oba) uses a static permittivity of 4.6 to 14.0 by axis.", "Each charge's spin was chosen at a k-point that splits degenerate levels, and in PBEsol unless another came close there, so a higher one may be the true one. Only its likeliest places were calculated, so a lower one may have been missed. Only the nearest neighbours are listed, so longer bonds may be left out.", "The remaining notes are on the crystal's structure and ground state.", "The gap in r²SCAN+rVV10 is typically 20 to 30% too narrow, by our tests."], "caution": "Some of these results are doubtful; see the notes after them.", "values": {"host_band_gap_eV": 3.59, "stable_charges": [2, 1, 0, -2], "transition_levels": [{"charges": "+2/+1", "above_valence_band_eV": 0.31, "below_conduction_band_eV": 3.28}, {"charges": "+1/0", "above_valence_band_eV": 1.25, "below_conduction_band_eV": 2.34}, {"charges": "0/-2", "above_valence_band_eV": 3.08, "below_conduction_band_eV": 0.52}]}, "structure": {"cell": {"a": 15.392, "b": 5.148, "c": 6.901, "beta": 102.55}, "sites": [["W", "4i", 0.0996, 0, 0.2943], ["P", "4i", 0.3365, 0, 0.9531], ["P", "4i", 0.3406, 0, 0.3866], ["O", "4i", 0.0126, 0, 0.7554], ["O", "4i", 0.2424, 0, 0.3611], ["O", "4i", 0.24, 0, 0.8814], ["O", "4i", 0.3733, 0, 0.1872], ["O", "8j", 0.112, 0.2648, 0.1089], ["O", "8j", 0.1142, 0.2621, 0.5012]], "relaxed_in": "r²SCAN+rVV10", "starting_structure": "a calculated one from the Materials Project"}, "ground_state": {"method": "r²SCAN+rVV10", "program": "our DFT code", "energy_above_hull_meV_per_atom": 0, "magnetic_order": "none"}, "notes_on_the_results": {"notes": ["VASP then ran HSE06 on five of the defect's structures and on the perfect cell, with the atoms held. Those are the states that were stable in r²SCAN or might become so, and the hybrid hasn't tested any other charge. The valence-band top is the perfect cell's highest level, moved by r²SCAN's step from its k-point to the true top, and the gap of 3.6 eV is HSE06's by our DFT code. These values leave out spin–orbit coupling, which hardly changes the ground state's gap.", "As the Fermi level rises through the gap, the defect's charge goes from +2 to +1, then 0, then −2. (+2/+1) lies 0.31 eV above the valence-band top and 3.28 eV below the conduction-band bottom. (+1/0) lies 1.25 eV above the valence-band top and 2.34 eV below the conduction-band bottom. (0/−2) lies 3.08 eV above the valence-band top and 0.52 eV below the conduction-band bottom. It takes more than one electron at once (negative U), and there the charge −1 lies 0.94 eV higher.", "Counting from the valence-band top, the study from r²SCAN+rVV10's energies, in the same gap, has (+2/+1) at 0.43 eV; (+1/0) at 1.24 eV; (0/−2) at 2.98 eV.", "At a charge of −2, it has 2 P at 1.55 to 1.70 Å, and one P atom has moved 0.7 Å towards it. At a charge of 0, it has 1 O at 1.46 Å. At a charge of +1, with one unpaired electron and 91% of the atoms' spin on two O, it has 1 O at 1.31 Å. At a charge of +2, with two unpaired electrons and 91% of the atoms' spin on two O, it has 1 O at 1.22 Å.", "At a charge of +2, HSE06 leaves a force of 2.3 eV/Å, net of any in the perfect cell, on an atom, so that state might gain up to some tenths of an eV by relaxing.", "In the study in r²SCAN, the last hole at a charge of +2 is bound hardly more deeply, if at all, than one that traps itself in the perfect crystal, which gains 1.05 eV with its self-interaction avoided. So it may belong or pass to the host, and that charge may not be stable. In such a compound of W, HSE06's gap may be too wide as well as too narrow, and the levels' depths err with it."], "on_the_method": {"known_error": "This sort of defect wasn't checked systematically, but donors' levels deeper than 0.1 eV were 0.3 eV from measured ones on average, and anion vacancies' 0.5 eV."}}, "run_times": {"this_property": ["Our DFT code, r²SCAN single point (22 atoms, 48 k-points): 15 s on 4 vCPUs (AMD EPYC).", "Our DFT code, r²SCAN single point (22 atoms, 144 k-points): 9 s on 16 vCPUs (AMD EPYC).", "Our DFT code, r²SCAN single point with band energies, 2 runs (22 atoms, 48 k-points): 7 s (bands at 38 k-points) and 10 s (bands at 78 k-points) on 16 vCPUs (AMD EPYC).", "Our DFT code, HSE06 single point with band energies (22 atoms, 48 k-points, bands at 2 k-points): 2.2 min on 16 vCPUs (AMD EPYC).", "Our DFT code, r²SCAN single point with band energies (22 atoms, 100 k-points, bands at 4 k-points): 8 s on 16 vCPUs (AMD EPYC).", "Our DFT code, r²SCAN DFPT Γ-point phonons, permittivity and Born charges with their ground state (22 atoms, 72 k-points, further k-points of its own for the field's response): 71 s on 16 vCPUs (AMD EPYC).", "pydefect, finite-size charge corrections, 21 runs: 2 to 4 s each on 4 vCPUs (AMD EPYC), summing to 63 s.", "Its runs, timed or not, include those on the perfect crystal, and the semilocal search for the defect's structures."]}}